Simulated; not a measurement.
{"formula": "Cd3ZnS4", "space_group": "P-43m", "property": "doping limits", "method": {"name": "r²SCAN supercells of the charged native defects, at one k-point, corrected for their size, and set against HSE06's band edges", "program": "VASP 6.6.1, with our DFT code for the band edges and the permittivity, and pydefect 0.10.1 for the correction", "known_error": "Where two crystals' limits differed by 0.75 eV or more, the one with the lower value had reached the higher measured carrier density in 26 of 26 p-type pairs, mostly against three oxides, and 36 of 47 n-type ones, and in wide gaps the limits can be too hopeful by 0.7 eV or more."}, "notes": ["The limits are from vacancies of Cd, Zn and S; interstitial Cd, Zn and S; the antisites S on Cd, S on Zn, Cd on S and Zn on S. Net charges are in brackets, with any spin. With its electrons paired, each is taken at its usual charges, or, if it has none, at growing charges of both signs, up to one that is too great for it, and beyond 4 only as far as its ions' full charges lead. Unpaired electrons are tried where one of those states has a level for them. A listed state needn't be the defect's stable one anywhere in the gap, and at a high charge may include carriers that the host traps beside it. The supercell has 48 atoms, and its images lie 10.0 Å apart. There, at one mean-value k-point, away from Γ, VASP relaxed 53 defect structures with PBEsol, and then, with r²SCAN, each defect's best at each charge that it held. A relaxation stops, often at its first step in the second functional, once it is predicted to gain under 4 meV more in the first or 8 meV in the second, and that gain is counted. One that runs out of steps may have up to 50 meV left. The size correction (after Kumagai and Oba) uses a static permittivity of 9.1.", "A limit is the Fermi level at which the first of these native defects costs nothing, and says nothing of whether a dopant dissolves or is shallow.", "The remaining notes are on the crystal's structure and ground state.", "The gap in r²SCAN is typically 20 to 30% too narrow, by our tests."], "values": {"host_band_gap_eV": 2.33, "p_type_limit_above_valence_band_eV": 0.03, "n_type_limit_below_conduction_band_eV": -0.73, "growth_for_these_limits": "the best for each doping"}, "structure": {"cell": {"a": 5.753}, "sites": [["Cd", "3c", 0, 0.5, 0.5], ["Zn", "1a", 0, 0, 0], ["S", "4e", 0.2365, 0.2365, 0.2365]], "relaxed_in": "r²SCAN", "starting_structure": "a calculated one from the Materials Project"}, "ground_state": {"method": "r²SCAN", "program": "our DFT code", "energy_above_hull_meV_per_atom": 13, "magnetic_order": "none"}, "notes_on_the_results": {"notes": ["Aligned by the mean electrostatic potential, HSE06's valence-band top lies 0.40 eV below r²SCAN's, and its conduction-band bottom 0.20 eV above r²SCAN's, whose gap is 1.73 eV with the supercell's settings. The chemical potentials are bounded by the crystal's competing phases, calculated in our DFT code with r²SCAN at 0 K. Any lower form of its own formula is ignored. These energies put the crystal 13 meV per atom above its competing phases of other formulas, which is within the functional's error, so it is taken as level with them, which narrows the chemical potentials' range or fixes them.", "p-type limit: 0.03 eV, counted from the valence-band top into the gap. With the Fermi level there, interstitial Zn (2+) costs nothing. By HSE06's edges that is too near the edge to tell whether p-type doping is hindered. This is with chemical potentials, counted from the elements at 0 K, of −1.62 eV for Cd, −1.96 eV for Zn and 0.00 eV for S, in equilibrium with elemental S, solid CdS from the Materials Project and solid ZnS from the Materials Project.", "In that growth, with the Fermi level at the valence-band top, the formation energies, in the order in which the donors would pin it, are −0.07 eV for interstitial Zn (2+), 0.35 eV for interstitial Cd (2+), 0.39 eV for the S vacancy (2+), 1.37 eV for S on Cd (3+, spin 1/2), 1.50 eV for S on Zn (3+, spin 1/2), 2.16 eV for Zn on S (4+), 2.17 eV for S on Cd (4+), 1.17 eV for S on Cd (2+), 2.37 eV for S on Zn (4+), 2.41 eV for Cd on S (4+), 1.27 eV for S on Zn (2+), 2.30 eV for Cd on S (3+, spin 1/2), 2.64 eV for Zn on S (3+, spin 1/2), 2.25 eV for Cd on S (2+), 1.25 eV for S on Cd (+, spin 1/2), 1.39 eV for S on Zn (+, spin 1/2), 2.85 eV for Zn on S (2+), 2.08 eV for the S vacancy (+, spin 1/2), 2.58 eV for interstitial Zn (+, spin 1/2), 2.77 eV for interstitial Cd (+, spin 1/2), 4.07 eV for Cd on S (+, spin 1/2) and 4.46 eV for Zn on S (+, spin 1/2). Where a defect costs more at a greater charge, by these energies it never takes that charge with the Fermi level in the gap. Interstitial Zn (2+) has 4 S at 2.37 Å.", "n-type limit: −0.73 eV, counted from the conduction-band bottom into the gap, and so inside the band. Only with the Fermi level there would the Zn vacancy (2−) and the Cd vacancy (2−) cost nothing. This is with chemical potentials, counted from the elements at 0 K, of 0.00 eV for Cd, −0.34 eV for Zn and −1.62 eV for S, in equilibrium with elemental Cd, solid CdS from the Materials Project and solid ZnS from the Materials Project.", "In that growth, with the Fermi level at the conduction-band bottom, the formation energies, in the order in which the acceptors would pin it, are 1.46 eV for the Zn vacancy (2−), 1.47 eV for the Cd vacancy (2−), 2.16 eV for the S vacancy (2−), 3.19 eV for interstitial S (2−), 5.31 eV for Zn on S (3−, spin 1/2), 1.78 eV for the S vacancy (−, spin 1/2), 7.14 eV for Zn on S (4−), 5.38 eV for Cd on S (3−, spin 1/2), 7.24 eV for Cd on S (4−), 3.67 eV for Cd on S (2−), 3.74 eV for Zn on S (2−), 2.81 eV for the Cd vacancy (−, spin 1/2), 2.87 eV for the Zn vacancy (−, spin 1/2), 3.02 eV for Cd on S (−, spin 1/2), 3.21 eV for Zn on S (−, spin 1/2) and 3.80 eV for interstitial S (−, spin 1/2). Where a defect costs more at a greater charge, by these energies it never takes that charge with the Fermi level in the gap. Around the Zn vacancy (2−), its 4 nearest S (at first 2.36 Å away) move by under 0.05 Å on average.", "Far inside a band, a charge state that wasn't calculated can form first. So may one that the defect doesn't hold at the band's edge. Such a limit can therefore be too hopeful, by up to about 1 eV."]}, "run_times": {"this_property": ["Our DFT code, r²SCAN single point (8 atoms, 54 k-points): 11 s on 4 vCPUs (Intel Xeon).", "Our DFT code, HSE06 single point (8 atoms, 54 k-points): 15 s on 16 vCPUs (AMD EPYC).", "Our DFT code, r²SCAN single point with band energies (8 atoms, 5×5×5 k-mesh, bands at 4 k-points): 6 s on 4 vCPUs (AMD EPYC).", "Our DFT code, r²SCAN DFPT Γ-point phonons, permittivity and Born charges with their ground state (8 atoms, 5×5×5 k-mesh, further k-points of its own for the field's response): 21 s on 16 vCPUs (AMD EPYC).", "pydefect, finite-size charge corrections, 91 runs: 2 to 4 s each on 4 vCPUs, summing to 3.3 min.", "Its runs, timed or not, include those on the perfect crystal, and any on an element, but not those behind its hull of competing phases."]}}